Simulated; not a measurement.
{"formula": "Cr4Pt15Cu", "space_group": "P4/mmm", "property": "electric field gradients and quadrupole couplings", "method": {"name": "r²SCAN", "program": "dft", "known_error": "These runs use the DFT code's usual PAW data, as the ground state did."}, "notes": ["The gradients are for atoms at rest. Vzz is the tensor's principal value of largest size. A coupling is the size of eQVzz/h, for the isotope's tabulated quadrupole moment Q (Stone, IAEA, INDC(NDS)-0833, 2021). A site's number counts its element's sites in the structure's order.", "Spin–orbit coupling is left out, which can move the gradients at and beside Pt. In our tests it moved some heavy elements' by next to nothing, and Bi's in Bi₂Se₃ by over half.", "The gradients are those of the magnetic state, whose order, uneven filling of the orbitals or slight distortion can give a site a gradient or an asymmetry that the structure's symmetry forbids. Where it makes a site's atoms differ, the largest is given. An NQR line leaves out the hyperfine field of that order, which would split it.", "The remaining notes are on the crystal's structure and ground state.", "r²SCAN puts the magnetic metals Cr, Fe and Co too low in energy beside many of their compounds, so one that has been made can seem unstable, most of all where that element is among its competing phases.", "r²SCAN can give a metal moments that are too large, or that the real one lacks, and can choose the wrong order."], "caution": "Some of these results are doubtful; see the notes after them.", "structure": {"cell": {"a": 3.899, "c": 19.446}, "sites": [["Cr", "2g", 0, 0, 0.1979], ["Cr", "2g", 0, 0, 0.3993], ["Pt", "1c", 0.5, 0.5, 0], ["Pt", "2e", 0, 0.5, 0.5], ["Pt", "2h", 0.5, 0.5, 0.1986], ["Pt", "2h", 0.5, 0.5, 0.3994], ["Pt", "4i", 0, 0.5, 0.0988], ["Pt", "4i", 0, 0.5, 0.2988], ["Cu", "1a", 0, 0, 0]], "relaxed_in": "r²SCAN", "starting_structure": "a guess, made by putting other elements into another crystal's structure, and relaxing or resizing it with learned potentials"}, "values": {"sites": {"Cr1": {"Vzz_1e21_V_per_m2": null}, "Cr2": {"Vzz_1e21_V_per_m2": null}, "Pt1": {"Vzz_1e21_V_per_m2": -1.63, "asymmetry": 0.0, "Vzz_axis": "along c"}, "Pt2": {"Vzz_1e21_V_per_m2": -4.35, "asymmetry": 0.05, "Vzz_axis": "at right angles to c"}, "Pt3": {"Vzz_1e21_V_per_m2": -5.85, "asymmetry": 0.0, "Vzz_axis": "along c"}, "Pt4": {"Vzz_1e21_V_per_m2": -4.62, "asymmetry": 0.0, "Vzz_axis": "along c"}, "Pt5": {"Vzz_1e21_V_per_m2": -4.06, "asymmetry": 0.44, "Vzz_axis": "at right angles to c"}, "Pt6": {"Vzz_1e21_V_per_m2": -4.92, "asymmetry": 0.01, "Vzz_axis": "at right angles to c"}, "Cu": {"Vzz_1e21_V_per_m2": 1.11, "asymmetry": 0.0, "isotope": "63Cu", "quadrupole_coupling_size_MHz": 5.89, "highest_NQR_line_MHz": 2.95}}}, "ground_state": {"method": "r²SCAN", "program": "dft", "energy_above_hull_meV_per_atom": 2, "magnetic_order": "antiferromagnetic"}, "notes_on_the_results": {"notes": ["In 10²¹ V/m², Vzz comes out as +0.55 (asymmetry 0.00) at Cr1 and −0.12 (asymmetry 0.00) at Cr2. That isn't given as a value, since it changes much with the k-points.", "At Pt1, a coarser mesh of k-points changes the gradient by 10%.", "At Pt2, a coarser mesh of k-points changes the gradient by 6%.", "At Pt6, a coarser mesh of k-points changes the gradient by 6%.", "By Löwdin's projections in the DFT code, Pt3's d orbitals hold 8.97 electrons, and dxy + dx²−y² − (dxz + dyz)/2 − dz² is +0.06, with z along the axis of Vzz; Pt4's d orbitals hold 8.98 electrons, and dxy + dx²−y² − (dxz + dyz)/2 − dz² is +0.06, with z along the axis of Vzz; Pt6's d orbitals hold 8.97 electrons, and dxy + dx²−y² − (dxz + dyz)/2 − dz² is +0.06, with z along the axis of Vzz. These counts move charge from anions to cations, so they compare only between sites with like neighbours, and to about 0.03 electron. A positive imbalance makes Vzz more positive, but uneven p orbitals, which aren't counted, often outweigh it.", "The gradient at Pt1, Pt2, Pt3, Pt4, Pt5 and Pt6 is what is left of large parts that cancel.", "At Cu, a coarser mesh of k-points may change the gradient by up to a quarter, or by 0.04 × 10²¹ V/m² where it is small.", "We haven't compared a gradient at Pt1, Pt2, Pt3, Pt4, Pt5 and Pt6 with measurement, so the known error doesn't cover it."]}, "run_times": {"this_property": ["r²SCAN single point with electric field gradients (40 atoms, 196 k-points, spin-polarised): 5.1 min on 16 vCPUs (Intel Xeon).", "r²SCAN single point with electric field gradients on a coarser k-mesh as a check (40 atoms, 128 k-points, spin-polarised): 6.8 min on 16 vCPUs (Intel Xeon).", "r²SCAN single point (40 atoms, 392 k-points, spin-polarised): 9.1 min on 16 vCPUs (Intel Xeon).", "Together these used 5.6 vCPU-hours."]}}